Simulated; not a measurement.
{"formula": "Zr4BiSbAs2", "space_group": "P-6m2", "property": "Mössbauer parameters", "of": {"nucleus": "121Sb"}, "method": {"name": "r²SCAN", "program": "dft", "known_error": "In our tests its isomer shifts missed 16 measured ones by 0.5 mm/s on average, and its quadrupole couplings missed 83 measured ones of various elements, three of them Sb's, by 10% in the median."}, "notes": ["The parameters are for atoms at rest. Velocities are for the γ ray of 37.13 keV. The coupling is eQVzz, for the ground level's tabulated quadrupole moment Q of −543 mb (Stone, IAEA, INDC(NDS)-0833, 2021).", "The isomer shift is against InSb, from the density at the nucleus by a straight line that is fitted to the measured shifts of 16 sites. In our tests that line put InSb itself at +0.47 mm/s, and not at zero. How well it ranks similar crystals hasn't been tested.", "Spin–orbit coupling is left out, which can move the gradients at and beside Bi and Sb. In our tests it moved some heavy elements' by next to nothing, and Bi's in Bi₂Se₃ by over half."], "values": {"sites": {"Sb": {"isomer_shift_mm_per_s": 1.43, "quadrupole_coupling_mm_per_s": 1.8, "Vzz_1e21_V_per_m2": -4.11, "asymmetry": 0, "Vzz_axis": "along c"}}}, "structure": {"cell": {"a": 3.95, "c": 13.48}, "sites": [["Zr", "2g", 0, 0, 0.3591], ["Zr", "2h", "1/3", "2/3", 0.1481], ["Bi", "1a", 0, 0, 0], ["Sb", "1d", "1/3", "2/3", 0.5], ["As", "2i", "2/3", "1/3", 0.2529]], "relaxed_in": "r²SCAN", "starting_structure": "a calculated one from the Open Quantum Materials Database"}, "ground_state": {"method": "r²SCAN", "program": "dft", "energy_above_hull_meV_per_atom": 0, "magnetic_order": "none"}, "notes_on_the_results": {"notes": ["By Löwdin's projections, Sb's valence shell holds 1.55 s and 3.77 p electrons, of which the p orbital along the axis of Vzz holds 1.29 electrons, and the two across it 1.24 each on average. These counts move charge from anions to cations, so they compare only between sites with like neighbours, and to about 0.03 electron. In our tests an imbalance of under 0.2 electron followed the gradient poorly. In a few test crystals an s electron was worth about −19 mm/s of shift, and a p electron +1."]}, "run_times": {"this_property": ["r²SCAN single point with electric field gradients (8 atoms, 2,646 k-points): 23 s on 16 vCPUs (AMD EPYC).", "r²SCAN single point with electric field gradients (8 atoms, 1,280 k-points): 37 s on 4 vCPUs (AMD EPYC).", "r²SCAN single point (8 atoms, 676 k-points): 25 s on 4 vCPUs (AMD EPYC).", "Together these used 10 vCPU-minutes."]}}